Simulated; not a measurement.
{"formula": "AuCrGeS3", "space_group": "Cmcm", "property": "relaxed structure and formation energy", "method": {"name": "r²SCAN", "program": "dft", "known_error": "On compounds other than oxides and halides in our tests, it missed measured formation enthalpies by 0.06 eV per atom and volumes by 1.6% on average. Its competing phases and elements may have used any of our builds. Put on one zero, their energies agreed within 0.13 meV per atom in nine of ten, but about one magnetic run in fifty ended in another state."}, "notes": ["A learned potential took the relaxation's first steps, and DFT finished it. No distortion of lower symmetry was looked for, except any that an order of spins or orbitals brings, so the crystal may be unstable against one.", "The values with spin–orbit coupling rest on a further run, with no atom moved and the spins started along c. All the others leave it out.", "The hull is built from a list of measured and predicted phases of these elements, in the same method. Most of those were relaxed by a learned potential and then loosely by DFT, which in a few left the potential's cell as it was.", "In our tests the cohesive energies of 22 transition metals missed by 0.4 eV per atom on average, and a compound carries its elements' errors in proportion.", "A label such as S1 counts that element's sites, in the structure's order.", "Our list of phases has no other structure of this formula, so none was compared.", "Its gap is called direct or indirect in the zone of the magnetic cell, which is twice as large as the crystal's primitive cell and folds its bands.", "r²SCAN can choose the wrong magnetic order, or give one to a crystal that really has none."], "caution": "Some of these results are doubtful; see the notes after them.", "values": {"formation_energy_eV_per_atom": -0.509, "energy_above_hull_meV_per_atom": 96, "cohesive_energy_eV_per_atom": 3.78, "band_gap_eV": 0.27, "gap_is_direct": false, "least_direct_gap_eV": 0.61, "density_g_per_cm3": 6.03, "volume_Å3_per_atom": 19.17, "magnetic_order": "antiferromagnetic", "kind_of_order_is_decided_in_this_method": true, "net_moment_μB_per_formula_unit": 0.0, "formation_energy_with_spin_orbit_eV_per_atom": -0.505, "band_gap_with_spin_orbit_eV": 0.23, "dimensions_of_bonding": 3, "is_polar": false, "nearest_neighbours_Å": {"Au–S": 2.34, "Cr–S": 2.42, "Ge–S": 2.47}, "neighbours": {"Au": "2 S at 2.34 Å (147° apart) and 2 Ge at 2.77 Å [AuS₂Ge₂, with angles of 80, 102 and 147°; 2 more S at 3.42 Å]", "Cr": "6 S (4 at 2.42 and 2 at 2.48 Å) [CrS₆ octahedron, angles 84 to 96°]", "Ge": "4 S (2 at 2.47 and 2 at 2.65 Å) and 2 Au at 2.77 Å [GeS₄, all to one side, with angles of 79, 92 and 149°]", "S1": "2 Ge at 2.47 Å and 2 Cr at 2.48 Å", "S2": "1 Au at 2.34 Å, 2 Cr at 2.42 Å and 1 Ge at 2.65 Å"}, "shortest_distances_of_other_pairs_Å": {"Au–Au": 3.55, "Cr–Cr": 3.55, "Ge–Ge": 3.55, "Au–Cr": 3.76, "Cr–Ge": 3.79}, "lowest_mixture_of_other_formulas": [{"formula": "AuCrS2", "space_group": "R-3m", "share_of_atoms": 0.667, "formation_energy_eV_per_atom": -0.756}, {"formula": "GeS2", "space_group": "P2_1/c", "share_of_atoms": 0.25, "formation_energy_eV_per_atom": -0.402, "structure_is_from": "the Materials Project"}, {"formula": "Ge", "share_of_atoms": 0.083}], "energy_above_that_mixture_meV_per_atom": 96}, "structure": {"cell": {"a": 3.553, "b": 13.511, "c": 9.584}, "sites": [["Au", "4c", 0, 0.3308, 0.25], ["Cr", "4a", 0, 0, 0], ["Ge", "4c", 0, 0.6734, 0.25], ["S", "4c", 0, 0.0469, 0.25], ["S", "8f", 0, 0.3793, 0.0161]], "relaxed_in": "r²SCAN", "before_relaxation": {"source": "a calculated one from the Open Quantum Materials Database", "space_group": "Cmcm", "cell": {"a": 3.557, "b": 13.722, "c": 9.544}, "sites": [["Au", "4c", 0, 0.3286, 0.25], ["Cr", "4a", 0, 0, 0], ["Ge", "4c", 0, 0.6727, 0.25], ["S", "4c", 0, 0.0468, 0.25], ["S", "8f", 0, 0.382, 0.0153]]}}, "notes_on_the_results": {"notes": ["Through its 6 S, Cr shares edges with 2 Cr and 4 Ge, and corners with 2 Cr (Cr–S–Cr 150°). Through its 4 S, Ge shares edges with 4 Cr, and corners with 2 Ge (Ge–S–Ge 92°). That count leaves out Au.", "The formation energy is relative to fcc Au, antiferromagnetic bcc Cr, diamond Ge and orthorhombic S₈.", "In rougher runs, whose k-points may differ, another magnetic order lies only 1.7 meV per Cr above the one that is given, and has a gap in r²SCAN that is about 0.5 eV wider.", "Calculated moments can open a gap as narrow as this crystal's in one that is really a metal, as r²SCAN's do in TaSe₂, though a real gap may also be wider."]}, "run_times": {"relaxation_and_ground_state": ["The learned potential PET-OMat, first guess at the structure, which DFT may not use (12 atoms): 9 s on 4 vCPUs (AMD EPYC).", "r²SCAN single point, 4 runs (12 atoms): from 11 s (96 k-points, light settings) to 20 s (96 k-points, spin-polarised, light settings) on 4 vCPUs (AMD EPYC), summing to 63 s.", "r²SCAN single point, 10 runs (spin-polarised): from 11 s (12 atoms, 180 k-points) to 17 s (24 atoms, 48 k-points, light settings) on 16 vCPUs (AMD EPYC), summing to 2.3 min.", "r²SCAN relaxation (12 atoms, 96 k-points, spin-polarised, 7 steps): 14 s on 16 vCPUs (AMD EPYC).", "r²SCAN single point with band energies, 4 runs (24 atoms, spin-polarised): from 16 s (36 k-points, bands at 13 k-points) to 43 s (96 k-points, bands at 74 k-points) on 16 vCPUs (AMD EPYC), summing to 2.0 min.", "r²SCAN+SOC single point with band energies (24 atoms, 36 k-points, bands at 13 k-points): 49 s on 16 vCPUs (AMD EPYC).", "Together these used 91 vCPU-minutes."]}}